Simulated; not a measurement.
{"formula": "Sc7Pt2S2", "space_group": "Imm2", "property": "orbital make-up of the electronic states", "method": {"name": "r²SCAN, with Löwdin's projections of the states", "program": "our DFT code", "known_error": "In our tests on 61 crystals, our DFT code and VASP agreed within 0.05 eV on a centre and 1 point on a share nine times in ten, but another choice of orbitals often changes a share by 10 to 60% of itself, and typically moves a centre by 0.1 eV, or by 0.3 for an early metal's d and 0.7 for a metal's p."}, "notes": ["Our DFT code projects the states on free atoms' orbitals, made orthogonal by Löwdin's method, and our own script averages over energy, so counts and shares are approximate.", "A shell's centre is the mean energy of the middle 80% of its filled states, over all its element's atoms, and its marks are the means around their 10% and 90% points. Its count includes its share of the bonds, so a formally empty shell has one too.", "Energies are from the Fermi level, and states are counted down to −12 eV, or −17 for Sc 3d and S 3p. A shell may have gaps between its marks, so its centre is a mean and needn't be a level. Weight in a distant band can pull a mark far out, and the centre too.", "Densities of states are of both spins, and are converged to about 5%, except beside narrow peaks and in dips. Those at the Fermi level are averaged over about 0.1 eV, so beside a steep edge they take in its tail.", "The rest of the states lies in shells that aren't named, such as most elements' outer s, or in no orbital, as between the atoms. Most metals' empty p shells aren't projected on, so their neighbours' counts and shares take in part of that weight.", "The d shell of Sc is wide enough to take in part of the neighbours' states, so its weight in the filled states and at the Fermi level can be too high.", "These states are calculated without spin–orbit coupling, which would split Pt 5d."], "caution": "The crystal's structure or ground state is in some doubt; see the notes after the results.", "values": {"filled_shells": {"Sc 3d": {"electrons_per_atom": 1.9, "centre_eV": -2.05, "lower_mark_eV": -5.4, "upper_mark_eV": -0.2}, "Pt 5d": {"electrons_per_atom": 8.9, "centre_eV": -4.05, "lower_mark_eV": -4.6, "upper_mark_eV": -3.5}, "S 3p": {"electrons_per_atom": 4.8, "centre_eV": -5.26, "lower_mark_eV": -6.3, "upper_mark_eV": -3.7}}, "states_at_the_fermi_level_per_eV_per_atom": 0.74, "mean_states_per_eV_per_atom_in_ranges_from_the_fermi_level": {"−1.5 to 0 eV": 0.65, "−0.3 to 0 eV": 0.64, "0 to 0.3 eV": 0.8, "0 to 1.5 eV": 0.94}, "shares_at_the_fermi_level_percent": {"Sc 3d": 81, "Pt 5d": 3, "S 3p": 1, "the rest": 15}, "states_at_the_fermi_level_per_eV_per_atom_of_its_element": {"Sc 3d": 0.94, "Pt 5d": 0.13, "S 3p": 0.032}}, "structure": {"cell": {"a": 3.635, "b": 13.852, "c": 8.605}, "sites": [["Sc", "2a", 0, 0, 0], ["Sc", "4d", 0, 0.1169, 0.4002], ["Sc", "4d", 0, 0.3214, 0.6178], ["Sc", "4d", 0, 0.3688, 0.2447], ["Pt", "4d", 0, 0.2378, 0.9166], ["S", "2a", 0, 0, 0.6466], ["S", "2b", 0, 0.5, 0.7462]], "relaxed_in": "r²SCAN", "starting_structure": "a calculated one, made by putting other elements into a structure from the Materials Project or the Crystallography Open Database and relaxing it with the learned potential PET-OMat"}, "ground_state": {"method": "r²SCAN", "program": "our DFT code", "energy_above_hull_meV_per_atom": 33, "magnetic_order": "ferromagnetic", "kind_of_order_is_decided_in_this_method": false}, "notes_on_the_results": {"notes": ["Within 1.5 eV of the Fermi level the density of states, per eV and atom and averaged over about 0.1 eV, is highest (1.16) at +1.00 eV. Within 1.5 eV of the Fermi level it is lowest (0.49) at the lower end of that range.", "The remaining notes are on the crystal's structure and ground state.", "The magnetic order is undecided, since the lowest states are too close to rank with confidence. DFT often gives a metal weak moments that the real one lacks, so this one's may not be real."]}, "run_times": {"this_property": ["Our DFT code, r²SCAN single point with density of states, 2 runs (11 atoms, 20×20×20 k-mesh for the density of states, spin-polarised): 8.3 min (16×16×16 k-mesh) and 9.7 min (11×11×11 k-mesh) on 16 vCPUs (AMD EPYC)."]}}